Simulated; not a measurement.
{"material": "amorphous Nd₀.₆Sc₀.₄O₁.₅ on GaN", "family": "amorphous insulators on GaN and silicon carbide", "design": {"channel": "GaN", "host": "Nd", "guest": "Sc", "share": 0.4, "nitrogen": 0}, "what": "one cell of amorphous Nd₀.₆Sc₀.₄O₁.₅", "formula": "Nd24Sc16O60", "method": "Quenched from the melt with the learned potential PET-MAD, which also gave the vibrations, and relaxed with its cell in r²SCAN (our DFT code). The gap with vibrations is from one snapshot, so its difference from the gap at rest is noisy. A gap is at Γ. It passes over one filled level for every 20 anions, and up to as many empty ones that are spread over fewer than ten atoms. The optical permittivity is from r²SCAN in VASP.", "check_against_measurements": {"summary": "Barriers for holes were compared with 18 photoemission values from three groups, mostly of simple oxides on GaN. A change of insulator within one group's values was 0.63 eV off, against 1.03 eV for predicting no change, but among the metal oxides alone it was hardly better than predicting no change. Barriers for electrons failed the same check (1.6 eV off, no better than no change), and oxynitrides, the interface's own dipole and the other properties are unchecked.", "properties": {"barrier for holes": {"bar": "missed, with an error in a change of 0.63 eV, where 0.5 was allowed and predicting no change gives 1.03", "least_change_taken_as_resolved": "0.65 eV"}}, "failed": {"barrier for electrons": "an error in a change of 1.63 eV, against a bar of 0.50 and 1.60 for predicting no change"}}, "known_limit": "Against 12 measured cases on GaN and SiC, ten of this method's conduction edges were within about 0.8 eV, as often high as low. MgO's was about 3 eV too low, and that of an oxide of Al and Ti 1.5 eV too high. So a change in the barrier for electrons between insulators was no better than predicting none. Where our DFT code holds a lanthanide's 4f shell in the core, it uses pslibrary's PAW files with an added f projector. That projector was set by agreement with VASP, so a repeat in VASP isn't wholly independent.", "caveats": ["The learned potential treated Nd as La. DFT has Nd with its 4f shell in the core, so the edges leave out any 4f levels.", "By our own rule, a cell is partly crystallised if its cations' strongest Bragg peak is over half a perfect crystal's. Glassy ones have 0.15 to 0.4 of it, and some lie between.", "The hybrid's gaps of these glasses can miss those of real films by about 2 eV either way. Silica's is 9.9 eV against a measured 8.9 (Afanas'ev and Stesmans, 2000), and MgO's barriers on GaN are 2.3 eV for holes and 0.1 for electrons, against a measured 1.2 and 2.8 (Supardan and colleagues, 2019)."], "quench_ps": 14.7, "partly_crystallised": false, "density_g_cm3": 5.864, "optical_permittivity_zz": 4.267, "gap_ev": {"r2scan": 4.054, "hse06": 5.072, "dielectric_dependent_pbe0": 5.678, "dielectric_dependent_pbe0_with_vibrations": 5.359}, "cations": {"Nd": {"anions_around": 6.625, "median_bond_angstrom": 2.427}, "Sc": {"anions_around": 5.875, "median_bond_angstrom": 2.117}}, "largest_force_left_ev_angstrom": 0.049, "structure_from_learned_potential": {"lattice_angstrom": [[11.564, 0.0, 0.0], [0.0, 11.564, 0.0], [0.0, 0.0, 11.564]], "sites_fractional": [["O", 0.5857, 0.4714, 0.7933], ["Nd", 0.9332, 0.8948, 0.6036], ["Nd", 0.7061, 0.8252, 0.1574], ["Nd", 0.6773, 0.5343, 0.1924], ["O", 0.6372, 0.8593, 0.9653], ["O", 0.3667, 0.0089, 0.9508], ["O", 0.5345, 0.7149, 0.1815], ["Nd", 0.4385, 0.0101, 0.3566], ["Nd", 0.8055, 0.3065, 0.3866], ["Sc", 0.1187, 0.6912, 0.5571], ["O", 0.509, 0.2307, 0.0571], ["O", 0.0494, 0.7745, 0.7154], ["Nd", 0.5717, 0.196, 0.6211], ["Sc", 0.1741, 0.6979, 0.8156], ["O", 0.3009, 0.3863, 0.0546], ["O", 0.2779, 0.547, 0.8491], ["O", 0.1522, 0.8572, 0.5136], ["O", 0.6295, 0.108, 0.407], ["Nd", 0.639, 0.3327, 0.9389], ["O", 0.5805, 0.5714, 0.3715], ["Sc", 0.9252, 0.6433, 0.7494], ["Nd", 0.5912, 0.8784, 0.6189], ["O", 0.8325, 0.5539, 0.6182], ["O", 0.3651, 0.4519, 0.3036], ["O", 0.7487, 0.155, 0.9929], ["Sc", 0.5126, 0.4191, 0.4331], ["O", 0.0676, 0.5476, 0.6601], ["Sc", 0.3142, 0.8706, 0.6048], ["O", 0.7553, 0.2802, 0.7502], ["Nd", 0.6519, 0.1395, 0.1737], ["O", 0.7925, 0.405, 0.0616], ["O", 0.9507, 0.969, 0.0222], ["Sc", 0.4253, 0.017, 0.7902], ["O", 0.6105, 0.0301, 0.7547], ["O", 0.2028, 0.8199, 0.9307], ["O", 0.0351, 0.6186, 0.8947], ["O", 0.1197, 0.5761, 0.414], ["Nd", 0.6672, 0.6744, 0.8739], ["O", 0.247, 0.9966, 0.7193], ["O", 0.861, 0.0996, 0.534], ["O", 0.2557, 0.0615, 0.4109], ["Sc", 0.725, 0.4413, 0.695], ["Nd", 0.2748, 0.1583, 0.6035], ["O", 0.1366, 0.3254, 0.3364], ["Sc", 0.9631, 0.5039, 0.5153], ["O", 0.0209, 0.836, 0.26], ["Nd", 0.4328, 0.839, 0.041], ["O", 0.8642, 0.502, 0.3672], ["O", 0.8243, 0.5283, 0.8428], ["Nd", 0.1308, 0.4131, 0.8303], ["O", 0.1117, 0.1361, 0.124], ["O", 0.5965, 0.34, 0.2805], ["Sc", 0.1535, 0.9183, 0.3559], ["O", 0.2825, 0.6275, 0.1239], ["O", 0.8623, 0.1924, 0.2261], ["O", 0.2632, 0.7068, 0.6555], ["O", 0.7734, 0.653, 0.0466], ["O", 0.7863, 0.7024, 0.29], ["O", 0.6109, 0.6799, 0.6519], ["Nd", 0.239, 0.4191, 0.4868], ["O", 0.8119, 0.7906, 0.7575], ["O", 0.6525, 0.3798, 0.5386], ["O", 0.543, 0.9695, 0.1836], ["O", 0.1528, 0.3106, 0.651], ["O", 0.0707, 0.2075, 0.8696], ["Nd", 0.9371, 0.2416, 0.0413], ["Nd", 0.403, 0.6693, 0.3234], ["Nd", 0.159, 0.4613, 0.1872], ["Sc", 0.1737, 0.168, 0.2878], ["O", 0.4336, 0.8444, 0.734], ["Nd", 0.1018, 0.9988, 0.8782], ["Sc", 0.7735, 0.0195, 0.4119], ["O", 0.9478, 0.706, 0.4933], ["Nd", 0.3068, 0.1817, 0.0235], ["O", 0.4143, 0.2855, 0.5112], ["Nd", 0.4349, 0.6059, 0.7058], ["O", 0.011, 0.6066, 0.16], ["O", 0.942, 0.0212, 0.7597], ["Nd", 0.7706, 0.9858, 0.8802], ["Sc", 0.9518, 0.6722, 0.3135], ["O", 0.4423, 0.028, 0.5773], ["Nd", 0.7261, 0.657, 0.4804], ["O", 0.7944, 0.9797, 0.2445], ["O", 0.7536, 0.872, 0.4943], ["O", 0.9257, 0.3411, 0.5341], ["O", 0.3411, 0.193, 0.2205], ["O", 0.0383, 0.4118, 0.0201], ["O", 0.4674, 0.6736, 0.9244], ["Sc", 0.9571, 0.0169, 0.1962], ["O", 0.4296, 0.8242, 0.4671], ["O", 0.4151, 0.1888, 0.7584], ["O", 0.5259, 0.4687, 0.0706], ["Nd", 0.9409, 0.2136, 0.6828], ["Sc", 0.3795, 0.545, 0.0024], ["Nd", 0.1303, 0.7635, 0.1056], ["O", 0.2763, 0.8574, 0.2413], ["Sc", 0.9078, 0.5401, 0.0066], ["O", 0.045, 0.0518, 0.3382], ["O", 0.3987, 0.5309, 0.5226], ["Sc", 0.4432, 0.3484, 0.1825]]}, "structure_after_r2scan": {"lattice_angstrom": [[10.744, 0.424, -0.011], [0.424, 12.053, -0.394], [-0.011, -0.394, 11.27]], "sites_fractional": [["O", 0.5987, 0.4855, 0.8091], ["Nd", 0.9793, 0.8808, 0.6147], ["Nd", 0.7008, 0.8327, 0.1597], ["Nd", 0.6747, 0.5618, 0.1898], ["O", 0.6152, 0.8731, 0.9693], ["O", 0.3393, 0.0199, 0.9495], ["O", 0.5172, 0.7362, 0.1931], ["Nd", 0.4386, 0.9635, 0.3536], ["Nd", 0.7839, 0.3238, 0.3904], ["Sc", 0.1627, 0.6544, 0.5583], ["O", 0.5164, 0.2365, 0.0315], ["O", 0.0763, 0.7523, 0.7284], ["Nd", 0.5808, 0.2171, 0.6317], ["Sc", 0.2043, 0.6913, 0.8471], ["O", 0.2948, 0.3958, 0.0514], ["O", 0.2725, 0.518, 0.8482], ["O", 0.225, 0.7989, 0.4885], ["O", 0.7788, 0.1625, 0.5039], ["Nd", 0.6406, 0.3502, 0.9407], ["O", 0.5421, 0.5598, 0.3601], ["Sc", 0.9276, 0.6629, 0.752], ["Nd", 0.6402, 0.9266, 0.5978], ["O", 0.7984, 0.5854, 0.6353], ["O", 0.3318, 0.4258, 0.3046], ["O", 0.7895, 0.1274, 0.0137], ["Sc", 0.4775, 0.4182, 0.4244], ["O", 0.0886, 0.5228, 0.64], ["Sc", 0.3827, 0.806, 0.6262], ["O", 0.7546, 0.2809, 0.7616], ["Nd", 0.64, 0.1416, 0.1693], ["O", 0.788, 0.4219, 0.0608], ["O", 0.9518, 0.9197, 0.0225], ["Sc", 0.4439, 0.0168, 0.804], ["O", 0.6331, 0.0566, 0.7534], ["O", 0.2057, 0.8278, 0.9626], ["O", 0.0314, 0.6509, 0.9207], ["O", 0.0871, 0.5522, 0.3963], ["Nd", 0.616, 0.7066, 0.8434], ["O", 0.2916, 0.9698, 0.6983], ["O", 0.0317, 0.0353, 0.5215], ["O", 0.2575, 0.0694, 0.3923], ["Sc", 0.7534, 0.4379, 0.6957], ["Nd", 0.2786, 0.1312, 0.5958], ["O", 0.0997, 0.3083, 0.3057], ["Sc", 0.9372, 0.5207, 0.5214], ["O", 0.0257, 0.8126, 0.3062], ["Nd", 0.4035, 0.8537, 0.0539], ["O", 0.8214, 0.5141, 0.3771], ["O", 0.8902, 0.4984, 0.8215], ["Nd", 0.0993, 0.4129, 0.8082], ["O", 0.0924, 0.1235, 0.0794], ["O", 0.5783, 0.3102, 0.2968], ["Sc", 0.1474, 0.9227, 0.3717], ["O", 0.2548, 0.6271, 0.1415], ["O", 0.8477, 0.2084, 0.2281], ["O", 0.2945, 0.6866, 0.6927], ["O", 0.7452, 0.6609, 0.0265], ["O", 0.7558, 0.719, 0.311], ["O", 0.5344, 0.6634, 0.6476], ["Nd", 0.1948, 0.3876, 0.4773], ["O", 0.8019, 0.8024, 0.7506], ["O", 0.6218, 0.4041, 0.5537], ["O", 0.5373, 0.9804, 0.1867], ["O", 0.131, 0.2746, 0.6299], ["O", 0.0774, 0.2207, 0.8618], ["Nd", 0.9405, 0.2672, 0.0326], ["Nd", 0.3638, 0.6764, 0.3195], ["Nd", 0.1378, 0.4695, 0.1956], ["Sc", 0.1705, 0.157, 0.2529], ["O", 0.5106, 0.863, 0.7425], ["Nd", 0.1168, 0.9945, 0.9014], ["Sc", 0.8746, 0.0376, 0.4041], ["O", 0.958, 0.6962, 0.5282], ["Nd", 0.2945, 0.2114, 0.9732], ["O", 0.3914, 0.3159, 0.5445], ["Nd", 0.4208, 0.5213, 0.6907], ["O", 0.9724, 0.6142, 0.1675], ["O", 0.949, 0.0175, 0.7703], ["Nd", 0.7759, 0.9706, 0.8825], ["Sc", 0.9387, 0.6786, 0.3406], ["O", 0.5017, 0.0644, 0.5277], ["Nd", 0.6657, 0.6531, 0.4869], ["O", 0.7872, 0.9944, 0.2422], ["O", 0.8147, 0.9154, 0.4906], ["O", 0.8937, 0.3692, 0.5698], ["O", 0.3261, 0.2006, 0.1783], ["O", 0.0401, 0.4231, 0.0148], ["O", 0.4194, 0.6839, 0.9285], ["Sc", 0.9254, 0.0496, 0.1467], ["O", 0.4992, 0.8169, 0.4749], ["O", 0.4003, 0.182, 0.7705], ["O", 0.5184, 0.4726, 0.0854], ["Nd", 0.9433, 0.1891, 0.6636], ["Sc", 0.3664, 0.5457, 0.0115], ["Nd", 0.0784, 0.7662, 0.1074], ["O", 0.2805, 0.864, 0.2464], ["Sc", 0.9028, 0.5523, 0.0006], ["O", 0.0362, 0.0371, 0.2863], ["O", 0.3253, 0.5467, 0.5042], ["Sc", 0.4275, 0.3424, 0.1705]]}, "run_times": ["r²SCAN and HSE06 on the channel's crystal in our DFT code (4 atoms): 11 s on 16 vCPUs (Intel Xeon).", "melt, quench and vibrations of the glass with PET-MAD, 6 runs (100 atoms): 854 to 1,808 s each on 4 vCPUs (AMD EPYC, Intel Xeon).", "r²SCAN relaxation of the glass in our DFT code, 6 runs (100 atoms): 264 to 701 s each on 16 vCPUs (AMD EPYC, Intel Xeon).", "levels of the glass in our DFT code, once with HSE06 and twice with dielectric-dependent PBE0, 6 runs (100 atoms): 231 to 474 s each on 16 vCPUs (AMD EPYC, Intel Xeon).", "melt and quench of the insulator on the channel with PET-MAD, 10 runs (277 atoms): 620 to 1,529 s each on 16 vCPUs (AMD EPYC, Intel Xeon).", "r²SCAN relaxation of the stack in our DFT code, 10 runs (367 atoms): 399 to 919 s each on 16 vCPUs (AMD EPYC, Intel Xeon)."]}